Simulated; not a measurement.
{"formula": "La4NBrCl4", "space_group": "C2/m", "property": "plasma frequency and Fermi velocity", "method": {"name": "r²SCAN+rVV10", "program": "The DFT code and BoltzTraP2 26.3.1", "known_error": "In our tests on 28 metals, its plasma frequencies missed the measured ones by 13% in the median and were mostly too high, most of all in the magnets Fe and FeSn, at 1.7 and 2.6 times the measured."}, "caution": "Some of these results are doubtful; see the notes after them.", "structure": {"cell": {"a": 17.62, "b": 3.897, "c": 8.33, "beta": 106.94}, "sites": [["La", "4i", 0.1483, 0, 0.0893], ["La", "4i", 0.5007, 0, 0.2064], ["N", "2a", 0, 0, 0], ["Br", "2c", 0, 0, 0.5], ["Cl", "4i", 0.3288, 0, 0.1603], ["Cl", "4i", 0.3294, 0, 0.6458]], "relaxed_in": "r²SCAN+rVV10", "starting_structure": "a calculated one from the Open Quantum Materials Database"}, "values": {"plasma_frequency_eV": null, "rms_fermi_velocity_1e5_m_per_s": null, "resistivity_times_mean_free_path_1e-16_ohm_m2": null}, "ground_state": {"method": "r²SCAN+rVV10", "program": "dft", "energy_above_hull_meV_per_atom": 53, "magnetic_order": "none"}, "notes_on_the_results": {"notes": ["The sums over the Fermi surface are at 300 K, without spin–orbit coupling. The plasma frequency is Drude's, unscreened. All electrons are taken to have one mean free path λ, which isn't calculated. Correlations that make electrons heavier are left out. The figures below failed a check, so they are only a guide, and aren't given as values.", "The plasma frequency is 1.94 eV along b, 0.27 at 16° from a and 0.17 at 16° from the normal to the ab plane, with a root mean square of 1.13. The root-mean-square velocity is 3.38 × 10⁵ m/s. On their own k-mesh, these sums have 0.12 states per eV and atom at the Fermi level.", "The resistivity times λ is 50.7 × 10⁻¹⁶ Ω m² along b, 1500 at 16° from a and 3600 at 16° from the normal to the ab plane, with a harmonic mean of 145. A product of over 999 isn't given as a value, since it is only rough, and the k-mesh's noise can make it far too low.", "These figures aren't settled: between the two densest k-meshes that were used, the lowest, the middle and the highest plasma frequency differ by 0.01, 0.03 and 0.13 eV, and their root mean square by 7%.", "A plasma frequency under 0.2 eV may be mostly the k-mesh's noise.", "These figures fail our check of the slopes at some points, where the interpolated ones are about 12% too shallow.", "The remaining notes are on the crystal's structure and ground state.", "The ground state's bands, in r²SCAN+rVV10, touch or overlap only slightly, and that functional can close a real gap."]}, "run_times": {"this_property": ["r²SCAN+rVV10 single point with band energies, 15 runs (10 atoms, 160 k-points): from 18 s (bands at 239 k-points) to 2.2 min (bands at 3,229 k-points) on 16 vCPUs, summing to 15 min.", "BoltzTraP2, band interpolation and Boltzmann transport, 4 runs (10 atoms, 2 bands): from 3 s (86 irreducible k-points) to 10 s (1,513 irreducible k-points) on 4 vCPUs (Intel Xeon), summing to 22 s.", "BoltzTraP2, band interpolation and Boltzmann transport, 2 runs (10 atoms, 2 bands): 40 s (4,338 irreducible k-points) and 9.6 min (12,915 irreducible k-points) on 32 vCPUs (Intel Xeon).", "Together these used 9.4 vCPU-hours."]}}